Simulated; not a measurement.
{"formula": "Tl2PbBr2F2", "space_group": "I4/mmm", "property": "effective masses", "method": {"name": "r²SCAN+rVV10 without spin–orbit coupling or phonons, as the bare bands' conductivity masses, averaged over each edge's carriers at 300 K", "program": "The DFT code and BoltzTraP2 26.3.1", "known_error": "Without spin–orbit coupling, masses in compounds of Tl, Pb, Bi, Po or At can be far off, and in our tests on two lead chalcogenides were about four times the measured ones or more."}, "notes": ["A carrier's mass is the harmonic mean over directions.", "The distance to the next band is the least at one k-point, among the states within 0.1 eV of the edge.", "Spin–orbit coupling on its heavy atoms can change the masses markedly.", "Values are capped at 50 mₑ. A heavier mass is only rough, and the interpolation's noise can make it far too light.", "Coordinates of k are in the reciprocal axes of the conventional cell.", "The remaining notes are on the crystal's structure and ground state.", "Without spin–orbit coupling, the gap in r²SCAN+rVV10 of a halide of Tl or Pb is typically about 10% too narrow.", "With spin–orbit coupling a gap in r²SCAN+rVV10 is usually too narrow, so it needn't be nearer the real one than the gap without."], "structure": {"cell": {"a": 4.744, "c": 16.81}, "sites": [["Tl", "4e", 0, 0, 0.3699], ["Pb", "2a", 0, 0, 0], ["Br", "4e", 0, 0, 0.1803], ["F", "4c", 0, 0.5, 0]], "relaxed_in": "r²SCAN+rVV10", "starting_structure": "a calculated one from the Alexandria database"}, "values": {"electron_mass_mₑ": 0.61, "electron_masses_by_direction_mₑ": {"in the ab plane": 0.86, "along c": 0.38}, "electron_density_of_states_mass_mₑ": 3.7, "effective_density_of_conduction_states_at_300_K_per_cm3": 1.8e+20, "conduction_bottom_at": "near k = (0.5, 0.22, 0.5)", "distance_to_the_next_conduction_band_eV": 0.19, "hole_mass_mₑ": 0.66, "hole_masses_by_direction_mₑ": {"in the ab plane": 0.44, "along c": "over 50"}, "hole_density_of_states_mass_mₑ": 1.5, "effective_density_of_valence_states_at_300_K_per_cm3": 4.7e+19, "valence_top_at": "zone-boundary point k = (0.5, 0.5, 0)", "distance_to_the_next_valence_band_eV": 1.8}, "ground_state": {"method": "r²SCAN+rVV10", "program": "dft", "energy_above_hull_meV_per_atom": 80, "magnetic_order": "none"}, "notes_on_the_results": {"notes": ["Holes, whose edge lies at the zone-boundary point k = (0.5, 0.5, 0): 0.44 mₑ in the ab plane and 63 along c, with a harmonic mean of 0.66. Their density-of-states mass, with all bands and valleys, is 1.51 mₑ. At the edge's own wavevector, the next band lies 1.97 eV lower. Among the states within 0.1 eV of the edge, that vertical distance falls to about 1.80 eV."]}, "run_times": {"this_property": ["r²SCAN+rVV10 single point with band energies, 2 runs (7 atoms, 75 k-points): 7 s (bands at 1 k-point) and 12 s (bands at 38 k-points) on 4 vCPUs (Intel Xeon).", "r²SCAN+rVV10 single point with band energies, 5 runs (7 atoms, 75 k-points): from 6 s (bands at 198 k-points) to 9 s (bands at 320 k-points) on 16 vCPUs (Intel Xeon), summing to 35 s.", "BoltzTraP2, band interpolation and Boltzmann transport (7 atoms, 3 bands, 709 irreducible k-points): 16 s on 4 vCPUs (AMD EPYC).", "Together these used 12 vCPU-minutes."]}}